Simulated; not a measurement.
{"formula": "Ag5Ni2F12", "space_group": "C2/m", "property": "band gap and magnetic moments under pressure", "method": {"name": "r²SCAN+U (U = 2.4 eV on Ni), from cells of slightly less and more volume with the shape and atoms relaxed, at 0 K", "program": "dft", "known_error": "In our tests of r²SCAN on nine mostly stiff crystals without moments, the gap's dE/d ln V was on average 1.0 eV from the measured one and its dE/dP 7 meV per GPa, though a soft crystal's error per GPa can be many times that, and those tests say nothing of a magnet's slopes."}, "notes": ["The remaining notes are on the crystal's structure and ground state.", "r²SCAN+U can choose the wrong magnetic order, or give one to a crystal that really has none."], "caution": "The crystal's structure or ground state is in some doubt; see the notes after the results.", "structure": {"cell": {"a": 12.434, "b": 5.984, "c": 7.321, "beta": 105.37}, "sites": [["Ag", "2a", 0, 0, 0], ["Ag", "4i", 0.2917, 0, 0.6486], ["Ag", "4i", 0.3294, 0, 0.1265], ["Ni", "4h", 0, 0.2452, 0.5], ["F", "4i", 0.0354, 0, 0.3445], ["F", "4i", 0.4742, 0, 0.6637], ["F", "8j", 0.1341, 0.2407, 0.0471], ["F", "8j", 0.1606, 0.2651, 0.6477]], "relaxed_in": "r²SCAN+U (U = 2.4 eV on Ni)", "starting_structure": "a calculated one from the Alexandria database"}, "values": {"gap_slope_with_pressure_meV_per_GPa": -21.9, "gap_slope_with_log_volume_eV": 1.09, "least_direct_gap_slope_with_log_volume_eV": 1.69, "log_moment_slope_with_log_volume": 0.28, "hydrostatic_bulk_modulus_GPa": 50.0}, "ground_state": {"method": "r²SCAN+U", "program": "dft", "energy_above_hull_meV_per_atom": 31, "band_gap_eV": 0.37, "magnetic_order": "ferrimagnetic", "kind_of_order_is_decided_in_this_method": false}, "notes_on_the_results": {"notes": ["With 1% less and more volume (steps of 0.01 in ln V), and the shape and atoms relaxed, in the same magnetic order, the pressure changes by +0.53 and −0.47 GPa, which is a bulk modulus of 50.0 GPa. Each 1% of volume changes a by 0.21%, b by 0.14% and c by 0.62%, and the angles too.", "The r²SCAN+U gap changes by −11 meV when squeezed and by +11 meV when stretched, so dE/d ln V is 1.09 eV and dE/dP is −21.9 meV per GPa.", "The least direct gap changes by −17 meV when squeezed and by +17 meV when stretched, so its dE/d ln V is 1.69 eV and its dE/dP is −33.8 meV per GPa.", "The integral of the spin density's size, which is 0.33 μB per atom, changes by −0.29% when squeezed and by +0.27% when stretched, so d ln m/d ln V is 0.28. The net moment doesn't change.", "The remaining notes are on the crystal's structure and ground state.", "The magnetic order is undecided, since the lowest states are too close to rank with confidence.", "The gap depends on the order: in r²SCAN+U and on the same k-points, another state, with opposed spins and no net moment, has a gap that is 0.08 eV narrower.", "The crystal has moments on Ag, which has no U, and in our tests on such compounds the gap in r²SCAN+U was typically a third of HSE06's."]}, "run_times": {"this_property": ["r²SCAN+U relaxation in a fixed cell, 9 runs (19 atoms, 162 k-points, spin-polarised): from 26 s (1 step) to 72 s (5 steps) on 16 vCPUs (AMD EPYC), summing to 7.2 min.", "r²SCAN+U single point with band energies, 3 runs (19 atoms, 162 k-points, bands at 54 k-points, spin-polarised): 26 to 29 s each on 16 vCPUs (AMD EPYC), summing to 82 s.", "Together these used 2.3 vCPU-hours."]}}